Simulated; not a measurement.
{"formula": "TiPt5Zn4", "space_group": "P4/mmm", "property": "relaxed structure and formation energy", "method": {"name": "r²SCAN", "program": "our DFT code", "known_error": "On alloys and other crystals with few anions or none in our tests, it missed measured formation enthalpies by 0.05 eV per atom and volumes by 1.5% on average. Its competing phases and elements may have used any of our builds. Put on one zero, their energies agreed within 0.13 meV per atom in nine of ten, but about one magnetic run in fifty ended in another state."}, "notes": ["A learned potential took the relaxation's first steps, and DFT finished it. No distortion of lower symmetry was looked for, except any that an order of spins or orbitals brings, so the crystal may be unstable against one.", "The values with spin–orbit coupling rest on a further run, with no atom moved and the spins started along c. All the others leave it out. In our tests on six compounds, our DFT code and VASP differed by 0.01 eV per atom on average in the coupling's effect on the formation energy.", "The hull is built from a list of measured and predicted phases of these elements, in the same method. Most of those were relaxed by a learned potential and then loosely by DFT, which in a few left the potential's cell as it was.", "In our tests the cohesive energies of 22 transition metals missed by 0.4 eV per atom on average, and a compound carries its elements' errors in proportion.", "The states at the Fermi level are averaged over about 0.1 eV.", "A label such as Pt1 counts that element's sites, in the structure's order.", "The formation energy is relative to ω-Ti (lower in r²SCAN than its usual form), fcc Pt and hcp Zn.", "Our list of phases has no other structure of this formula, so none was compared.", "r²SCAN can give a metal moments that are too large, or that the real one lacks, and can choose the wrong order."], "caution": "Some of these results are doubtful; see the notes after them.", "values": {"formation_energy_eV_per_atom": -0.717, "energy_above_hull_meV_per_atom": 24, "cohesive_energy_eV_per_atom": 4.61, "band_gap_eV": 0.0, "states_at_fermi_level_per_eV_per_atom": 0.35, "unenhanced_sommerfeld_coefficient_mJ_per_K2_per_mol_of_atoms": 0.82, "density_g_per_cm3": 14.81, "volume_Å3_per_atom": 14.4, "magnetic_order": "antiferromagnetic", "kind_of_order_is_decided_in_this_method": false, "net_moment_μB_per_formula_unit": 0.0, "formation_energy_with_spin_orbit_eV_per_atom": -0.688, "band_gap_with_spin_orbit_eV": 0.0, "states_at_fermi_level_with_spin_orbit_per_eV_per_atom": 0.34, "dimensions_of_bonding": 3, "is_polar": false, "nearest_neighbours_Å": {"Pt–Zn": 2.64, "Ti–Pt": 2.74}, "neighbours": {"Ti": "8 Pt at 2.74 Å and 4 Ti at 2.86 Å [cuboctahedron]", "Pt1": "8 Zn at 2.66 Å and 4 Pt at 2.86 Å [cuboctahedron]", "Pt2": "4 Zn at 2.70 Å, 4 Ti at 2.74 Å and 4 Pt at 2.86 Å [cuboctahedron]", "Pt3": "8 Zn (4 at 2.64 and 4 at 2.67 Å) and 4 Pt at 2.86 Å [cuboctahedron]", "Zn1": "8 Pt (4 at 2.64 and 4 at 2.70 Å) and 4 Zn at 2.86 Å [cuboctahedron]", "Zn2": "8 Pt (4 at 2.66 and 4 at 2.67 Å) and 4 Zn at 2.86 Å [cuboctahedron]"}, "shortest_distances_of_other_pairs_Å": {"Ti–Zn": 3.63}, "lowest_mixture_of_other_formulas": [{"formula": "PtZn", "space_group": "P4/mmm", "share_of_atoms": 0.6, "formation_energy_eV_per_atom": -0.632, "structure_is_from": "the Materials Project"}, {"formula": "TiPt2Zn", "space_group": "I4/mmm", "share_of_atoms": 0.4, "formation_energy_eV_per_atom": -0.906, "structure_is_from": "our own calculations"}], "energy_above_that_mixture_meV_per_atom": 24}, "structure": {"cell": {"a": 2.859, "c": 17.624}, "sites": [["Ti", "1a", 0, 0, 0], ["Pt", "1d", 0.5, 0.5, 0.5], ["Pt", "2h", 0.5, 0.5, 0.1047], ["Pt", "2h", 0.5, 0.5, 0.303], ["Zn", "2g", 0, 0, 0.2062], ["Zn", "2g", 0, 0, 0.4018]], "relaxed_in": "r²SCAN", "before_relaxation": {"source": "a calculated one from the Alexandria database", "space_group": "P4/mmm", "cell": {"a": 2.889, "c": 17.758}, "sites": [["Ti", "1a", 0, 0, 0], ["Pt", "1d", 0.5, 0.5, 0.5], ["Pt", "2h", 0.5, 0.5, 0.104], ["Pt", "2h", 0.5, 0.5, 0.3026], ["Zn", "2g", 0, 0, 0.2057], ["Zn", "2g", 0, 0, 0.4015]]}}, "notes_on_the_results": {"notes": ["The magnetic order is undecided, since the lowest states are too close to rank with confidence."]}, "run_times": {"relaxation_and_ground_state": ["The learned potential PET-MAD, first guess at the structure, which DFT may not use (10 atoms): 10 s on 4 vCPUs (AMD EPYC).", "Our DFT code, r²SCAN single point, 6 runs (10 atoms): from 9 s (64 k-points, spin-polarised) to 37 s (576 k-points, spin-polarised) on 4 vCPUs (AMD EPYC), summing to 2.0 min.", "Our DFT code, r²SCAN single point, 10 runs (spin-polarised): from 9 s (10 atoms, 784 k-points, light settings) to 99 s (40 atoms, 144 k-points) on 16 vCPUs (AMD EPYC), summing to 8.1 min.", "Our DFT code, r²SCAN relaxation, 5 runs (spin-polarised): from 14 s (10 atoms, 324 k-points, 5 steps) to 3.0 min (40 atoms, 144 k-points, 6 steps) on 16 vCPUs (AMD EPYC), summing to 5.9 min.", "Our DFT code, r²SCAN single point, 2 runs (20 atoms, spin-polarised, light settings): 49 s (200 k-points) and 62 s (196 k-points) on 16 vCPUs (AMD EPYC).", "Our DFT code, r²SCAN single point with band energies (20 atoms, 288 k-points, bands at 128 k-points, spin-polarised): 55 s on 16 vCPUs (AMD EPYC).", "Our DFT code, r²SCAN single point with density of states (20 atoms, 98 k-points, 784-point k-mesh for the density of states, spin-polarised): 33 s on 16 vCPUs (AMD EPYC).", "Our DFT code, r²SCAN+SOC single point with density of states (20 atoms, 98 k-points, 784-point k-mesh for the density of states): 2.8 min on 16 vCPUs (AMD EPYC).", "Together these used 5.5 vCPU-hours."]}}